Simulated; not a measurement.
{"formula": "HfCu2P2", "space_group": "P-3m1", "property": "surface energy and work function", "of": {"face": "(0 0 0 1)", "termination": "Cu, with P at 0.72 Å beneath it as cut"}, "method": {"name": "r²SCAN on a slab", "program": "dft", "known_error": "In our r²SCAN tests, work functions were 0.2 eV too low on average and up to 0.7 (37 faces of 16 crystals), and five elements' mean surface energies within 21% of measurement; compounds' are untested."}, "notes": ["The surface stress is rough: in our test on one face of a metal, it went from 0.8 to 1.9 N/m with the mesh and the thickness.", "The cut breaks 24.2 Cu–Cu (2.74 Å) and 16.1 Cu–P (2.38 Å) bonds per nm², for the two new faces together.", "The slab is bare and stoichiometric. A learned potential (PET-OMat) chose its cut and starting positions, from which r²SCAN relaxed it. A reconstruction may have been missed, and no other thickness was tried.", "The values leave out spin–orbit coupling."], "values": {"surface_energy_J_per_m2": 0.7, "work_function_eV": 4.4, "tensile_surface_stress_averaged_over_directions_N_per_m": -1.5, "outer_atoms_move_out_from_slab_middle_A": {"Cu": -0.39}}, "structure": {"cell": {"a": 3.782, "c": 6.134}, "sites": [["Hf", "1a", 0, 0, 0], ["Cu", "2d", "1/3", "2/3", 0.3646], ["P", "2d", "1/3", "2/3", 0.7527]], "relaxed_in": "r²SCAN", "starting_structure": "a calculated one from the Materials Project", "slab": {"atoms": 15, "thickness_A": 18.4, "surface_cell": {"a": 3.78, "b": 3.78, "gamma": 120.0}}}, "ground_state": {"method": "r²SCAN", "program": "dft", "energy_above_hull_meV_per_atom": 0, "magnetic_order": "none"}, "run_times": {"this_property": ["The learned potential PET-OMat, first guess at the structure, which DFT may not use (5 atoms): 12 s on 4 vCPUs (AMD EPYC).", "The learned potential PET-OMat, screening and relaxations of candidate slabs, 3 runs (at most 112 atoms): from 17 s (1 face) to 89 s (12 faces) on 16 vCPUs, summing to 2.2 min.", "r²SCAN relaxation in a fixed cell, 3 runs (cell with vacuum): from 9 s (15 atoms, 100 k-points, 4 steps) to 38 s (30 atoms, 50 k-points, 5 steps) on 16 vCPUs (AMD EPYC), summing to 85 s.", "r²SCAN single point, 2 runs (cell with vacuum): 44 s (30 atoms, 105 k-points) and 57 s (25 atoms, 120 k-points) on 16 vCPUs (AMD EPYC).", "r²SCAN single point, 4 runs: from 23 s (5 atoms, 2,475 k-points) to 97 s (5 atoms, 2,760 k-points) on 4 vCPUs (AMD EPYC), summing to 4.1 min.", "Together these used 1.7 vCPU-hours.", "These runs were for 3 cuts of its faces together."]}}